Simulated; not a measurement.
{"formula": "NaCr3S5", "space_group": "C2/m", "property": "magnetic ordering temperature, exchange couplings and magnons", "method": {"name": "r²SCAN fit to collinear orders' energies, with a classical Monte Carlo", "program": "The DFT code and UppASD 6.0.2", "known_error": "On insulators in our tests, it came within a quarter of the measured ordering temperature for 8 of 17, and was mostly too high."}, "notes": ["These values belong to the calculated collinear order, which may well not be the real one, and another order would have others.", "The couplings are from the energies of collinear orders, with the relaxed crystal held. 47 runs were made, in cells of up to 54 atoms. The k-meshes have 36 to 120 points. The order's distortion, which is averaged out of the structure, is left out of these runs too. It lowers the calculated order, so the model can understate that order's stability and its ordering temperature.", "The model leaves out anisotropy, which can hold a collinear order against a small gain.", "The Curie–Weiss temperature is much rougher than an ordering temperature, and can have the wrong sign where couplings compete.", "A coupling's neighbours are the number of such pairs that an atom of its first site has, on average.", "With the same couplings, quantum spins S would have mean-field and Curie–Weiss temperatures (S + 1)/S times as large as these classical ones.", "For Cr, Mn, Fe and Ni, r²SCAN's couplings are about 1.2 to 2.2 times too strong (judging by Alaei et al., arXiv:2504.15764). Classical spins order too low, which partly hides that in the temperature.", "An element's sites are numbered as they come in the structure.", "The remaining notes are on the crystal's structure and ground state.", "r²SCAN can choose the wrong magnetic order, or give one to a crystal that really has none."], "caution": "Some of these results are doubtful; see the notes after them.", "values": {"neel_temperature_K": null, "mean_field_temperature_K": null, "curie_weiss_temperature_K": -13, "model_keeps_the_order": false, "magnon_bandwidth_meV": null, "mean_spins_with_what_they_induce_μB": {"Cr1": 3.0, "Cr2": 3.0, "Cr3": 3.0, "Cr4": 3.0}, "chief_couplings": [{"pair": "Cr3–Cr4", "distance_Å": 2.91, "neighbours": 1, "spins": "opposed", "J_meV": -32.0}, {"pair": "Cr3–Cr4", "distance_Å": 4.55, "neighbours": 2, "spins": "opposed", "J_meV": -0.34}, {"pair": "Cr3–Cr4", "distance_Å": 6.02, "neighbours": 2, "spins": "opposed", "J_meV": 0.38}, {"pair": "Cr3–Cr4", "distance_Å": 6.64, "neighbours": 1, "spins": "opposed", "J_meV": -0.9}, {"pair": "Cr3–Cr4", "distance_Å": 7.18, "neighbours": 2, "spins": "parallel", "J_meV": 0.5}, {"pair": "Cr3–Cr3", "distance_Å": 3.39, "neighbours": 2, "spins": "parallel", "J_meV": 5.0}, {"pair": "Cr3–Cr3", "distance_Å": 3.5, "neighbours": 2, "spins": "parallel", "J_meV": 9.9}, {"pair": "Cr3–Cr3", "distance_Å": 7.0, "neighbours": 2, "spins": "parallel", "J_meV": -1.6}, {"pair": "Cr2–Cr4", "distance_Å": 3.41, "neighbours": 4, "spins": "half opposed", "J_meV": -5.4}, {"pair": "Cr2–Cr4", "distance_Å": 6.01, "neighbours": 4, "spins": "half opposed", "J_meV": 0.7}, {"pair": "Cr2–Cr2", "distance_Å": 3.5, "neighbours": 2, "spins": "parallel", "J_meV": 2.7}, {"pair": "Cr2–Cr2", "distance_Å": 7.0, "neighbours": 2, "spins": "parallel", "J_meV": -1.8}, {"pair": "Cr4–Cr4", "distance_Å": 3.5, "neighbours": 2, "spins": "parallel", "J_meV": 6.0}, {"pair": "Cr4–Cr4", "distance_Å": 6.82, "neighbours": 2, "spins": "opposed", "J_meV": -2.6}, {"pair": "Cr4–Cr4", "distance_Å": 7.25, "neighbours": 2, "spins": "parallel", "J_meV": -0.6}, {"pair": "Cr1–Cr4", "distance_Å": 3.63, "neighbours": 4, "spins": "parallel", "J_meV": 10.0}, {"pair": "Cr2–Cr3", "distance_Å": 4.28, "neighbours": 4, "spins": "half opposed", "J_meV": -0.8}, {"pair": "Cr1–Cr3", "distance_Å": 4.38, "neighbours": 4, "spins": "opposed", "J_meV": 2.7}, {"pair": "Cr1–Cr2", "distance_Å": 6.06, "neighbours": 2, "spins": "half opposed", "J_meV": -0.23}, {"pair": "Cr1–Cr2", "distance_Å": 7.0, "neighbours": 4, "spins": "half opposed", "J_meV": -1.3}, {"pair": "Cr1–Cr1", "distance_Å": 7.0, "neighbours": 2, "spins": "parallel", "J_meV": -2.7}]}, "structure": {"cell": {"a": 19.073, "b": 3.499, "c": 12.123, "beta": 124.16}, "sites": [["Na", "4i", 0.2395, 0, 0.2983], ["Cr", "2a", 0, 0, 0], ["Cr", "2c", 0, 0, 0.5], ["Cr", "4i", 0.338, 0, 0.1127], ["Cr", "4i", 0.4779, 0, 0.72], ["S", "4i", 0.0715, 0, 0.8881], ["S", "4i", 0.1017, 0, 0.4339], ["S", "4i", 0.2433, 0, 0.8805], ["S", "4i", 0.4128, 0, 0.8403], ["S", "4i", 0.4251, 0, 0.3489]], "relaxed_in": "r²SCAN", "starting_structure": "a guess, made by putting other elements into another crystal's structure, and relaxing or resizing it with learned potentials"}, "ground_state": {"method": "r²SCAN", "program": "dft", "energy_above_hull_meV_per_atom": 18, "magnetic_order": "antiferromagnetic", "kind_of_order_is_decided_in_this_method": null}, "notes_on_the_results": {"notes": ["They are fitted to E = −Σ J e·e over pairs of unit vectors, so a positive J favours parallel spins. There are 35 couplings, out to 7.4 Å, which take in those of longer bonds. Of the couplings, 14 are too small to tell from none, and taken as none. The fit misses the energies by 0.22 meV per spin, where those energies span 42 meV per spin.", "All of one atom's couplings add up to: Cr1 +23.7, Cr2 +1.89, Cr3 +55.1, Cr4 +70.0 meV. In such a sum each counts as positive where it favours this order. In the model, parallel spins lie 25 meV per spin above this order, with the structure held.", "Cooled in UppASD, the model ends in a spiral or canted state, 1.4 meV per spin below this order. That gain is 5.8% of the cooled state's energy. In that state the Cr2–Cr4 pairs at 3.41 Å that are parallel in this order have a mean cosine of −0.70, and the Cr4–Cr4 pairs at 6.82 Å that are opposed in this order have a mean cosine of −0.02.", "In a classical Monte Carlo (UppASD) the cooled state orders at 94 K, against 227 K in mean field. Since that state isn't the collinear order that was calculated, neither of its temperatures is given as a value.", "The remaining notes are on the crystal's structure and ground state.", "Whether the kind of order is decided isn't given, since it didn't pass our checks.", "In its magnetic order, a distortion shifts atoms by up to 0.04 Å, which is averaged out in the structure that is given.", "Without a U, the gap in r²SCAN of a compound with moments on an open d shell can be several times too narrow."]}, "run_times": {"this_property": ["r²SCAN single point, 36 runs (spin-polarised): from 37 s (18 atoms, 120 k-points) to 5.7 min (36 atoms, 60 k-points) on 4 vCPUs (Intel Xeon), summing to 93 min.", "r²SCAN single point, 11 runs (54 atoms, 36 k-points, spin-polarised): 53 s to 2.7 min each on 16 vCPUs (Intel Xeon), summing to 21 min.", "UppASD, classical Heisenberg Monte Carlo temperature scan with the model's ground state (12 spins and 114 couplings per cell, supercells of some thousands of spins): 99 s on 16 vCPUs (AMD EPYC).", "Together these used 12 vCPU-hours."]}}